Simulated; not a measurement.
{"step": "Hf(N(CH3)2)Cp(NH)* → Hf(N(CH3)2)CpN* + H*", "abbreviations": {"Cp": "cyclopentadienyl, C5H5"}, "face": "HfN(100)", "about": "Part of a network of reactions for the thermal atomic layer deposition of HfN on itself. The slab was cut from the crystal at rev-vdW-DF2's lattice (a = 4.529 Å), and is 6.9 Å thick, with its lowest 50% of atoms held and Hf and N outermost. In rev-vdW-DF2 it had the lowest surface energy of 6 endings with the film's own formula, of 6 low-index faces that aren't polar, each in its smallest cell. In rev-vdW-DF2's tests of this slab with Cl, CO and an adatom, a finer k-mesh than the energies' moved an energy of adsorption by up to 0.02 eV (1.1%), a wider cell (where the site was the same) by 0.01 eV (0.6%), and more held layers by 0.07 eV (3.0%), where the percentages are of those energies' mean size. Its low work function can bring the program's warning of density in the vacuum, but 7.5 Å more vacuum moved the energies of NH₃, NH₂ and Br by at most 0.001 eV (0.1% of their binding). Vibrations are taken on a rigid slab, so by the reduced mass the stretch of a bond to one of its N, other than H's, can be a quarter or more too low.", "method": "Plane-wave PAW DFT in our DFT code. rev-vdW-DF2 made the structures and vibrations, from starts that learned potentials proposed, and r²SCAN+rVV10, optB88-vdW and RPBE are single points on those structures. optB88-vdW is close kin to rev-vdW-DF2, so their agreement shows little, and RPBE has no dispersion, so it binds large fragments too weakly. A star marks what is adsorbed. Each fragment is alone in its cell on a clean face, where a film that grows is crowded and rough. Energies are electronic, with no zero-point energy unless they say so. The slab is Hf60N60, with its lowest 60 atoms held, in a cell of 1.54 nm² by 25 Å, with a dipole correction. Its k-mesh is 2×2 shifted for structures and 3×3 shifted for energies, which are extrapolated from a Gaussian smearing of 0.2 eV. Each energy had a search for lower electronic states. rev-vdW-DF2's also tested for a magnet, and the other methods have spin only where it found one. Wavenumbers are with the slab held still, so by the reduced mass the stretch of a bond to one of its atoms is too low, by up to about half where that atom is much the lighter. Reactants and products are each at their lowest found, and apart, from runs that aren't among those timed here. Atoms count as bonded within 1.22 times the sum of their covalent radii plus 0.1 Å, and hollows of different stacking aren't told apart.", "search": "The learned potential PET-MAD began 18 scans and 40 guesses with the bonds half made, and refined the lowest, which it also tried at 24 other places. Another learned potential climbed from 32 copies of the lowest tops. DFT tried 4 of the lowest paths, and a lower one may exist. Moves between sites and conformers are taken to be faster than the step. One calculator jumped between all these structures, which is the likely cause of any warning on its trajectory's energy.", "known_errors": ["Against 15 barriers of small molecules on Ru, Rh, Ir and NiAl, derived from measurements (three are those of functionals that match molecular beams, one of them RPBE), the mean absolute error was 0.41 eV (46% of the mean size) in rev-vdW-DF2, 0.50 (55%) in r²SCAN+rVV10, 0.35 (39%) in optB88-vdW and 0.16 (18%) in RPBE. On average rev-vdW-DF2 put the 7 from the gas 0.56 eV (77%) too low, the 5 splittings on the surface 0.29 eV (31%) too low and the 3 recombinations 0.28 eV (22%) too high. In rev-vdW-DF2, 29 differences between them of over 0.2 eV (0.87 on average) were 58% off, and 86% had the right sign. So rev-vdW-DF2 missed our pass mark (0.2 eV and 25%, with differences under 50% off and 85% right in sign). RPBE met it. Trends between faces are barely tested. No measured case had a halogen, a precursor or a large ligand, or was on Mo or a silicide.", "In all 26 whole reactions that were checked against tabulated enthalpies (of metal halides, carbonyls and RuO₄), all four methods put the way from the gaseous precursor to the film too far uphill, by a mean 1.6 to 1.9 eV a molecule (47% to 57% of the mean size). Their spread doesn't show this error, and how it's shared among the steps is unknown.", "A random 162 steps were searched again on PET-MAD alone, about three times as hard and from another seed. In rev-vdW-DF2 its top was over 0.1 eV lower (about 14% of a typical barrier) in 24, and that much higher in 11. Only 10 of the lower ones were converged saddles that lead to the products, and those were at most 0.5 eV lower.", "As a test of the program alone, VASP made r²SCAN+rVV10 single points on the same structures for 1099 steps of smaller fragments without spin. Its barriers differed from our DFT code's by a mean 0.004 eV (0.6% of their mean size), and by at most 0.03."], "outcome": "The top is a saddle that was converged on DFT's forces, with a negative curvature along its mode. DFT relaxations from its two sides gave the structures before and after it. Those could stop at 0.05 eV/Å, so either may be a shelf and no true minimum.", "top_above_the_reactants_eV": {"rev-vdW-DF2": 1.58, "r²SCAN+rVV10": 1.53, "optB88-vdW": 1.58, "RPBE": 1.61, "range": "0.08 eV, 5% of their mean size (0.05 eV without RPBE)"}, "reaction_energy_eV": {"rev-vdW-DF2": 0.38, "r²SCAN+rVV10": 0.14, "optB88-vdW": 0.24, "RPBE": 0.3, "range": "0.24 eV, 91% of their mean size (0.24 eV without RPBE)", "signs": "agree"}, "rates": {"about": "By transition-state theory, at kT/h over the highest in free energy of the top and the two sides, with no tunnelling, diffusion or count of equivalent paths. Where two fragments meet, a constant is per site, and is to be multiplied by both coverages. The adsorbate's atoms vibrate harmonically on a rigid slab, with imaginary modes and those under 50 cm⁻¹ raised to that, which understates the entropy of what is loosely bound.", "°C": [200, 300, 400], "forward": {"rev-vdW-DF2_zero_point_change_to_the_top_eV": -0.13, "rev-vdW-DF2_prefactor_over_the_top_at_300_°C_per_s": "6.3e+12", "log10_rate_constant_per_s": {"rev-vdW-DF2": [-2.7, 0.0, 2.0], "r²SCAN+rVV10": [-2.1, 0.5, 2.3], "optB88-vdW": [-2.7, 0.1, 2.0], "RPBE": [-3.0, -0.2, 1.8], "range": [0.9, 0.7, 0.5], "range_without_RPBE": [0.6, 0.5, 0.3]}}, "backward": {"rev-vdW-DF2_zero_point_change_to_the_top_eV": 0.0, "rev-vdW-DF2_prefactor_over_the_top_at_300_°C_per_s": "8.3e+12", "log10_rate_constant_per_s": {"rev-vdW-DF2": [0.1, 2.3, 3.9], "r²SCAN+rVV10": [-1.9, 0.7, 2.5], "optB88-vdW": [-1.3, 1.2, 2.9], "RPBE": [-1.0, 1.4, 3.2], "range": [2.0, 1.6, 1.4], "range_without_RPBE": [2.0, 1.6, 1.4]}}}, "in_rev-vdW-DF2": {"apart": {"Hf(N(CH3)2)Cp(NH)*": "Hf to 4 Hf and 1 N; N to 1 Hf (×2)", "Hf(N(CH3)2)CpN*": "Hf to 4 Hf and 1 N; N to 1 Hf (×2)", "H*": "H to 1 Hf"}, "along_the_path": {"before": {"eV_against_the_top_on_the_structures_mesh": -1.6, "parting_N21–H22_Å": 1.02, "bonded": "Hf to 4 Hf and 1 N; N to 1 Hf (×2)"}, "top": {"eV_against_the_top_on_the_structures_mesh": 0.0, "parting_N21–H22_Å": 1.43, "bonded": "Hf to 4 Hf and 1 N; N to 1 Hf (×2); H to 1 Hf"}, "after": {"eV_against_the_top_on_the_structures_mesh": -1.54, "parting_N21–H22_Å": 2.92, "bonded": "Hf to 4 Hf and 1 N; N to 1 Hf (×2); H to 1 Hf"}}, "at_the_top": {"bonds_to_the_slab_Å": {"Hf1–N(s)": [2.26], "Hf1–Hf(s)": [3.15, 3.22, 3.26, 3.36], "N6–Hf(s)": [2.25], "N21–Hf(s)": [2.08], "H22–Hf(s)": [2.33]}, "own_bonds_Å": {"Hf1–N6": 2.35, "C2–N6": 1.47, "N6–C7": 1.47, "Hf1–C11": 2.48, "Hf1–C13": 2.52, "C11–C13": 1.42, "Hf1–C15": 2.63, "C13–C15": 1.43, "Hf1–C17": 2.66, "C15–C17": 1.42, "Hf1–C19": 2.55, "C11–C19": 1.43, "C17–C19": 1.42, "Hf1–N21": 1.96, "Hf1–H22": 1.96}, "bader_charge_e": -0.93, "bader_charges_e": {"Hf1": 1.88, "C2": 0.3, "N6": -1.2, "C7": 0.3, "C11": -0.16, "C13": -0.16, "C15": -0.19, "C17": -0.12, "C19": -0.16, "N21": -1.31}, "work_function_eV": {"clean": 2.87, "with_it": 3.11}, "d_band_centre_of_the_bonded_atoms_when_clean_eV": 1.44, "largest_move_of_a_slab_atom_Å": 0.3, "wavenumbers_cm-1": "1431i 32 47 65 87 91 108 127 163 191 233 238 245 255 259 279 283 352 415 489 502 597 601 667 742 753 759 826 828 843 853 869 905 987 996 1022 1040 1048 1066 1093 1111 1112 1199 1237 1343 1350 1367 1392 1412 1415 1417 1430 1431 1440 1452 2756 2793 2886 2888 3002 3039 3073 3126 3137 3150 3158", "structure_Å": "Hf1 0.00 0.00 2.26; C2 0.67 3.25 2.80; H3 0.62 3.20 3.91; H4 1.33 4.11 2.55; H5 -0.34 3.45 2.41; N6 1.22 2.01 2.24; C7 2.53 1.81 2.87; H8 2.99 0.87 2.55; H9 2.45 1.80 3.98; H10 3.22 2.66 2.62; C11 -1.03 -0.87 4.34; H12 -0.55 -1.76 4.73; C13 -2.09 -0.83 3.40; H14 -2.60 -1.69 2.98; C15 -2.42 0.54 3.15; H16 -3.25 0.90 2.54; C17 -1.56 1.33 3.95; H18 -1.58 2.42 4.00; C19 -0.69 0.48 4.67; H20 0.08 0.79 5.37; N21 1.49 -1.26 2.15; H22 0.26 -1.89 1.78; Hf(s) 2.02 -1.17 0.15; Hf(s) -1.20 -1.92 -0.03; Hf(s) -2.03 1.24 -0.11; Hf(s) 1.17 2.03 -0.01; N(s) 0.00 0.09 0.00"}}, "notes": ["Whatever has over nine atoms other than H is in a wider cell than the rest. Each energy is taken against its own cell's clean slab."], "run_times": ["a search for a fragment's poses with the learned potential PET-MAD (142 atoms): 1,361 s on 16 vCPUs (Intel Xeon).", "a search for a step's saddles with the learned potential PET-MAD (142 atoms): 1,709 s on 16 vCPUs (AMD EPYC).", "rev-vdW-DF2 search for a saddle and its ends in our DFT code, with the learned potential PET-MAD choosing the steps, 2 runs (142 atoms): 2,589 to 3,013 s each on 16 vCPUs (AMD EPYC, Intel Xeon).", "rev-vdW-DF2 relaxation of a slab in our DFT code (120 atoms): 125 s on 16 vCPUs (AMD EPYC).", "a run of our DFT code that needed more memory, 2 runs (120 to 142 atoms): 327 to 1,107 s each on 16 vCPUs (Intel Xeon).", "rev-vdW-DF2 single point on a slab in our DFT code, with a search for lower electronic states, 2 runs (120 to 142 atoms): 731 to 928 s each on 32 vCPUs (AMD EPYC).", "r²SCAN+rVV10 single point on a slab in our DFT code, with a search for lower electronic states, 2 runs (120 to 142 atoms): 567 to 899 s each on 16 vCPUs (AMD EPYC, Intel Xeon).", "optB88-vdW single point on a slab in our DFT code, with a search for lower electronic states, 2 runs (120 to 142 atoms): 219 to 378 s each on 16 vCPUs (AMD EPYC, Intel Xeon).", "RPBE single point on a slab in our DFT code, with a search for lower electronic states, 2 runs (120 to 142 atoms): 162 to 179 s each on 16 vCPUs (AMD EPYC).", "rev-vdW-DF2 single point on a slab in our DFT code, with a search for lower electronic states (120 atoms): 70 s on 16 vCPUs (AMD EPYC).", "searches for saddles and their ends with a learned potential, and not DFT (142 atoms): 25 s on one shared H100.", "rev-vdW-DF2 force constants of an adsorbate by finite differences in our DFT code, 4 runs (142 atoms): 1,566 to 10,362 s each on 16 vCPUs (AMD EPYC, Intel Xeon)."]}